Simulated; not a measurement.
{"formula": "Sc4As2PS", "space_group": "P2/m", "property": "relaxed structure and formation energy", "method": {"name": "r²SCAN", "program": "dft", "known_error": "On compounds other than oxides and halides in our tests, it missed measured formation enthalpies by 0.06 eV per atom and volumes by 1.6% on average. Its competing phases and elements may have used one too. Put on one zero, their energies agreed within 0.13 meV per atom in nine of ten, but about one magnetic run in fifty ended in another state."}, "notes": ["A learned potential took the relaxation's first steps, and DFT finished it. No distortion of lower symmetry was looked for, except any that an order of spins or orbitals brings, so the crystal may be unstable against one.", "The hull is built from a list of measured and predicted phases of these elements, in the same method. Most of those were relaxed by a learned potential and then loosely by DFT, which in a few left the potential's cell as it was.", "In our tests the cohesive energies of 22 transition metals missed by 0.4 eV per atom on average, and a compound carries its elements' errors in proportion.", "The states at the Fermi level are averaged over about 0.1 eV.", "A label such as Sc1 counts that element's sites, in the structure's order.", "The formation energy is relative to hcp Sc (ferromagnetic in r²SCAN, unlike the real metal; the moments lower that metal by about 40 meV per Sc atom), black As (not its usual form), black P (measured enthalpies usually start from red P or else from white P, which lies higher) and orthorhombic S₈.", "Our list of phases has no other structure of this formula, so none was compared."], "values": {"formation_energy_eV_per_atom": -1.782, "energy_above_hull_meV_per_atom": 8, "cohesive_energy_eV_per_atom": 5.31, "band_gap_eV": 0.0, "states_at_fermi_level_per_eV_per_atom": 0.23, "unenhanced_sommerfeld_coefficient_mJ_per_K2_per_mol_of_atoms": 0.53, "density_g_per_cm3": 4.21, "volume_Å3_per_atom": 19.37, "magnetic_order": "none", "dimensions_of_bonding": 3, "is_polar": false, "nearest_neighbours_Å": {"Sc–P": 2.65, "Sc–S": 2.68, "Sc–As": 2.69}, "neighbours": {"Sc1": "2 P at 2.66 Å, 1 S at 2.68 Å and 3 As (1 at 2.69 and 2 at 2.72 Å) [ScP₂SAs₃ octahedron]", "Sc2": "1 P at 2.65 Å, 3 As (2 at 2.69 and 1 at 2.72 Å) and 2 S at 2.69 Å [ScPAs₃S₂ octahedron]", "As1": "6 Sc at 2.69 Å", "As2": "6 Sc at 2.72 Å", "P": "6 Sc (2 at 2.65 and 4 at 2.66 Å)", "S": "6 Sc (2 at 2.68 and 4 at 2.69 Å)"}, "shortest_distances_of_other_pairs_Å": {"Sc–Sc": 3.72}, "lowest_mixture_of_other_formulas": [{"formula": "Sc5As4S", "space_group": "I4/m", "share_of_atoms": 0.625, "formation_energy_eV_per_atom": -1.726, "structure_is_by_analogy": true}, {"formula": "Sc3P2S", "space_group": "Immm", "share_of_atoms": 0.375, "formation_energy_eV_per_atom": -1.899, "structure_is_from": "OQMD"}], "energy_above_that_mixture_meV_per_atom": 8}, "structure": {"cell": {"a": 6.577, "b": 3.798, "c": 6.576, "beta": 109.43}, "sites": [["Sc", "2m", 0.2451, 0, 0.7442], ["Sc", "2n", 0.2471, 0.5, 0.2529], ["As", "1a", 0, 0, 0], ["As", "1e", 0.5, 0.5, 0], ["P", "1f", 0, 0.5, 0.5], ["S", "1g", 0.5, 0, 0.5]], "relaxed_in": "r²SCAN", "before_relaxation": {"source": "a calculated one from the Alexandria database", "space_group": "P2/m", "cell": {"a": 6.58, "b": 3.803, "c": 6.586, "beta": 109.34}, "sites": [["Sc", "2m", 0.2447, 0, 0.7426], ["Sc", "2n", 0.2479, 0.5, 0.2544], ["As", "1a", 0, 0, 0], ["As", "1e", 0.5, 0.5, 0], ["P", "1f", 0, 0.5, 0.5], ["S", "1g", 0.5, 0, 0.5]]}}, "notes_on_the_results": {"notes": ["Through its 3 As, 2 P and 1 S, Sc1 shares edges with 12 Sc, and corners with 6 Sc (Sc–P/S/As–Sc 180°). Through its 3 As, 1 P and 2 S, Sc2 shares edges with 12 Sc, and corners with 6 Sc (Sc–P/As/S–Sc 180°).", "No lower state came from starting with parallel spins."]}, "run_times": {"relaxation_and_ground_state": ["The learned potential PET-MAD, first guess at the structure, which DFT may not use (8 atoms): 12 s on 4 vCPUs (AMD EPYC).", "r²SCAN single point, 4 runs (8 atoms): from 13 s (54 k-points, spin-polarised) to 18 s (224 k-points, spin-polarised, light settings) on 4 vCPUs (AMD EPYC), summing to 62 s.", "r²SCAN single point (8 atoms, 616 k-points): 13 s on 16 vCPUs (AMD EPYC).", "r²SCAN relaxation (8 atoms, 250 k-points, 5 steps): 11 s on 16 vCPUs (AMD EPYC).", "r²SCAN single point with band energies (8 atoms, 288 k-points, bands at 394 k-points): 13 s on 16 vCPUs (AMD EPYC).", "Together these used 15 vCPU-minutes."]}}